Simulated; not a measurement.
{"reaction": "[HfF(OH)₅]²⁻ + HF ⇌ [HfF₂(OH)₄]²⁻ + H₂O", "what": "Exchange of hydroxide, oxide or water for HF, to give Hf(IV) with 2 × fluoride, at a net charge of −2", "ligand": {"name": "fluoride", "as_a_neutral_molecule": "HF", "SMILES_without_its_movable_protons,_and_with_its_donors_numbered": "[F-:1]"}, "about": "An equilibrium in water at 25 °C and infinite dilution, of the sort that decides what wet etches, cleans and polishes dissolve and keep in solution. A complex here has one central atom, and is given in its lowest form found, with whatever number of bound waters that has. Ions and ligands are crossed to fill series, so many of these species would really precipitate, polymerise or react further, or form too slowly to be seen, and none of that is considered.", "series": ["Exchange of hydroxide, oxide or water for HF, to give M(IV) with 2 × fluoride, at a net charge of −2", "Exchange of hydroxide, oxide or water for L, with a charge of 0, to give Hf(IV) with 2 × L, at a net charge of −2", "Exchange of hydroxide, oxide or water for HF, to give Hf(IV) with n × fluoride, at a net charge of −2", "Exchange of hydroxide, oxide or water for HF, to give Hf(IV) with 2 × fluoride, at a net charge of q"], "method": {"solvent": "There are two models of the water, both inside a continuum. The fuller one gives each solute 12 explicit outer waters, beyond any that are bound to its centre. The other has no outer waters. The continuum has no hydrogen bonds, and hydrates small or highly charged ions too weakly, so without outer waters a reaction that neutralises charge is often too favourable by many powers of ten.", "structures": "The learned potential OrbMol-v2, with a cheap continuum and corrections from DFT, searched the number of bound waters, the donors, the protons' places, the shape and the conformation. The lowest forms were then relaxed in B3LYP-D4 by PySCF, in C-PCM water with SMD's radii, with def2-SVP on H to F, def2-TZVP on heavier atoms (less the main groups' f functions), and diffuse functions on N, chalcogens and halogens. They were ranked by their free energy in ωB97M-V, the main method, less 8 kJ/mol for each bound water, which is our estimate of its gain from outer waters. The lowest was given outer waters, as were any close second and any likely form with one or two more bound waters, which may last only among outer ones. The lowest of those was then taken, by that method and the potential's vibrations, or by DFT's own where those were in doubt. It's used in every method. The model with no outer waters uses the form from which that cluster was begun, which needn't be its own lowest. Except under its clusters, a species is described below as it is with no outer waters.", "outer_waters": "The learned potential searched about 250 arrangements of the outer waters on that form, and B3LYP-D4 relaxed the whole of the likeliest cluster in which the solute keeps its protons and ligands. Its vibrations are from one-sided differences of DFT's forces, less the potential's estimate of their anharmonic error. A solute X has the chemical potential of X(H₂O)₁₂, less that of (H₂O)₁₂ at a twelfth of the liquid's concentration. One minimum so stands for the liquid's many arrangements. Bound waters may come off as it relaxes, which leaves more than 12 outer ones, and those further ones are subtracted at water's own chemical potential. The solute's conformation isn't searched again among the waters, so it may keep an inner hydrogen bond that they would really open. A free ligand, or an ion with only water's ligands, usually has the mean of two or three independent searches. Any CCSD(T) value with outer waters is ωB97M-V's, plus what CCSD(T) changes in the reaction without them, in which each proton is for this counted as H₃O⁺ less H₂O. There is none if a species has another form among the waters.", "free_energies": "All methods share the terms for nuclear motion: a rigid rotor with B3LYP-D4's unscaled harmonic vibrations, from differences of its forces, with Grimme's free-rotor entropy for modes under about 100 cm⁻¹. Small imaginary wavenumbers, which waters' nearly free turns often give, count as real. The terms include the spin's multiplicity and the symmetry number, which for a complex and its clusters is that of its donors on the nearest ideal polyhedron, halved if it's chiral and its ligand isn't. A linear complex has the whole molecule's, if that is larger. Other forms, conformers and orbital degeneracy aren't counted. Solutes are at 1 mol/L, and water is the pure liquid.", "stand_ins": "So it searched again, with a closed-shell element standing in for the centre, for the forms and outer waters of [HfF(OH)₅]²⁻, and for the forms and outer waters of [HfF₂(OH)₄]²⁻. DFT relaxed both results with the real element, and the second was taken if it was clearly lower or a new form.", "energies": "Final energies are single points by PySCF, in the def2-TZVPD basis with density fitting, in SMD's continuum of water at 25 °C, with SMD18's radii for Br and I and at least 2 Å for each metal. Elements past Kr have def2's scalar-relativistic core potentials, and there is no other relativity, no spin–orbit coupling and no counterpoise correction. The second continuum is C-PCM, with 1.2 times the van der Waals radii (1.32 Å for H, and at least 2.4 Å for metals) and no surface tensions. The values in a vacuum are on the same structures. There most ions with two or more negative charges don't bind their last electrons, which only the basis holds in. CCSD(T) is a composite estimate of its basis limit in a vacuum, with ωB97M-V's solvation energy added: Hartree–Fock in quadruple zeta, MP2's correlation extrapolated from triple and quadruple zeta (both by PySCF), and Psi4's DLPNO-CCSD(T) less its local MP2 in triple zeta, with its normal cut-offs, but for a tight one on pairs and looser ones on triples. The bases are jun-cc-pV(n+d)Z for H, B to F and Al to Cl, cc-pwCVnZ for the d block, and aug-cc-pwCVnZ less its highest diffuse shell for the heavier p block, with core potentials from Cu on. The d block's outer cores and the heavier p block's d shells are correlated, and other cores are frozen. On 14 small reactions of ours, the local approximation was 0.014 eV (0.6% of their mean size) from canonical CCSD(T) on average, and at most 0.04 eV (3%), and bound every complex a little too weakly.", "water": "With outer waters, a water molecule's chemical potential is the step from (H₂O)₁₂ to (H₂O)₁₃, by the means of about 16 searches of each. Without them, it's that of one molecule in the continuum, at 55.34 mol/L.", "properties": "Charges, spins and Wiberg's bond orders are of ωB97M-V's orbitals in SMD, in intrinsic atomic orbitals that are built on the free atoms' Hartree–Fock orbitals. The frontier levels are that calculation's too, where the lowest empty one is often a diffuse state, and the dipole is about the centre of mass.", "tests": "Of 464 species that were searched again with twice the starts, 13 came out over 14 kJ/mol lower with outer waters, which is 2.5 powers of ten in a constant, and 13 as much higher. The largest fall was 25 kJ/mol. Of 925 searches of outer waters on ions that had several, 1 ended over 25 kJ/mol above their middle one, or the lower of two. Such a stray is left out, but wouldn't be noticed in a complex with a ligand, which nearly always has only one. In 189 reactions with no outer waters, ωB97M-V/def2-QZVPPD was 2.9 kJ/mol from the main method on average (4.2% of their free energies' mean size). In 189 reactions with no outer waters, ωB97M-V by Psi4 was 0.9 kJ/mol from the main method on average (1.3% of their free energies' mean size).", "runs": "The runs below include those on rival forms, whose warnings needn't apply to the forms that are used."}, "results": [{"model": "with 12 outer waters", "equation": "[HfF(OH)₅]²⁻ + HF ⇌ [HfF₂(OH)₄]²⁻ + H₂O", "known_error": "We found too few measured constants of this sort to check it. As a rough guide, this is the check of our binding constants. Against 553 binding constants that were measured, or follow from measured constants, ωB97M-V's values with 12 outer waters were 2.5 powers of ten off on average (50% of their mean size), with a mean error of +1.8.", "scatter": "Independent searches of one solute's outer waters scatter by about 6 kJ/mol, which here is a standard deviation of about 1.5 in the value.", "log₁₀ K of exchange": {"ωB97M-V": 7.9, "PBE0-D3(BJ)": 7.8, "r²SCAN-D4": 6.6, "CCSD(T)": 7.6}, "agreement": "The 4 methods agree in sign, and span 1.3, or 16% of ωB97M-V's value. They share the structures and the model of the water, whose errors aren't in that spread."}, {"model": "with no outer waters", "equation": "[HfF(OH)₅]²⁻ + HF ⇌ [HfF₂(OH)₄]²⁻ + H₂O", "known_error": "We found too few measured constants of this sort to check it. As a rough guide, this is the check of our binding constants. Against 553 binding constants that were measured, or follow from measured constants, ωB97M-V's values with no outer waters were 9.3 powers of ten off on average (185% of their mean size), with a mean error of +9.3.", "log₁₀ K of exchange": {"ωB97M-V": 13.4, "PBE0-D3(BJ)": 13.5, "r²SCAN-D4": 13.9, "LC-ωPBE-D3(BJ)": 13.9, "CCSD(T)": 13.2}, "agreement": "The 5 methods agree in sign, and span 0.7, or 5% of ωB97M-V's value. They share the structures and the model of the water, whose errors aren't in that spread.", "in_another_continuum": {"ωB97M-V in C-PCM": 14.5}}], "free_energy's_parts_kJ_per_mol": {"ωB97M-V energy in a vacuum": -95.9, "ωB97M-V SMD solvation": 9.3, "B3LYP-D4 nuclear motion, with spin and symmetry": 9.8, "total with no outer waters": -76.7, "ωB97M-V change to the model with outer waters": 31.9, "total with 12 outer waters": -44.8}, "species": [{"species": "[HfF(OH)₅]²⁻", "spin": "singlet", "coordination_number": 6, "shape": "octahedral", "opposite_each_other": ["F and OH", "OH and OH", "OH and OH"], "bonds_to_the_centre": [{"donor": "F", "B3LYP-D4_lengths_Å": [2.065], "ωB97M-V_bond_orders": [0.55]}, {"donor": "OH", "B3LYP-D4_lengths_Å": [2.101, 2.106, 2.111, 2.119, 2.119], "ωB97M-V_bond_orders": [0.64, 0.65, 0.63, 0.62, 0.62]}], "ωB97M-V_charges_e": {"Hf": 1.66, "F": -0.65, "OH, on average": -0.6}, "most_positive_proton": {"on": "O", "ωB97M-V_charge_e": 0.376, "B3LYP-D4_bond_length_Å": 0.967}, "ωB97M-V_levels_eV": {"highest filled": -9.788, "lowest empty": 0.904}, "ωB97M-V_dipole_D": 5.03, "ωB97M-V_SMD_solvation_energy_kJ_per_mol": -919.3, "CCSD_T1_diagnostic": 0.0159, "B3LYP-D4_zero_point_energy_kJ_per_mol": 159.3, "symmetry_number": 4, "searched": {"relaxations by the learned potential": 528, "constitutions ranked by DFT": 16, "forms that DFT began to relax": 11}, "its_clusters_with_outer_waters": [{"hydrogen_bonds_given_to_the_outer_waters": 3, "hydrogen_bonds_taken_from_them": 11, "ωB97M-V_charge_on_them_e": -0.76, "B3LYP-D4_bonds_to_the_centre_Å": {"F": [2.09], "OH": [2.081, 2.102, 2.106, 2.126, 2.129]}, "ωB97M-V_chemical_potential_less_that_with_no_outer_waters_kJ_per_mol": -47.8}]}, {"species": "HF", "spin": "singlet", "most_positive_proton": {"on": "F", "ωB97M-V_charge_e": 0.511, "B3LYP-D4_bond_length_Å": 0.936}, "ωB97M-V_most_negative_donor's_charge_e": -0.51, "ωB97M-V_levels_eV": {"highest filled": -14.327, "lowest empty": 2.126}, "ωB97M-V_dipole_D": 2.17, "ωB97M-V_SMD_solvation_energy_kJ_per_mol": -17.9, "CCSD_T1_diagnostic": 0.01, "B3LYP-D4_zero_point_energy_kJ_per_mol": 23.4, "symmetry_number": 1, "searched": {"relaxations by the learned potential": 88, "constitutions ranked by DFT": 1, "forms that DFT began to relax": 1}, "its_clusters_with_outer_waters": [{"hydrogen_bonds_given_to_the_outer_waters": 1, "hydrogen_bonds_taken_from_them": 2, "ωB97M-V_charge_on_them_e": 0.17, "ωB97M-V_chemical_potential_less_that_with_no_outer_waters_kJ_per_mol": -12.1}, {"hydrogen_bonds_given_to_the_outer_waters": 1, "hydrogen_bonds_taken_from_them": 1, "ωB97M-V_charge_on_them_e": 0.16, "ωB97M-V_chemical_potential_less_that_with_no_outer_waters_kJ_per_mol": -9.1}, {"hydrogen_bonds_given_to_the_outer_waters": 1, "hydrogen_bonds_taken_from_them": 2, "ωB97M-V_charge_on_them_e": 0.17, "ωB97M-V_chemical_potential_less_that_with_no_outer_waters_kJ_per_mol": -8.6}]}, {"species": "[HfF₂(OH)₄]²⁻", "spin": "singlet", "coordination_number": 6, "shape": "octahedral", "opposite_each_other": ["F and OH", "F and OH", "OH and OH"], "bonds_to_the_centre": [{"donor": "F", "B3LYP-D4_lengths_Å": [2.068, 2.07], "ωB97M-V_bond_orders": [0.55, 0.54]}, {"donor": "OH", "B3LYP-D4_lengths_Å": [2.089, 2.095, 2.102, 2.106], "ωB97M-V_bond_orders": [0.66, 0.67, 0.64, 0.64]}], "ωB97M-V_charges_e": {"Hf": 1.69, "F, on average": -0.66, "OH, on average": -0.59}, "most_positive_proton": {"on": "O", "ωB97M-V_charge_e": 0.378, "B3LYP-D4_bond_length_Å": 0.966}, "ωB97M-V_levels_eV": {"highest filled": -9.946, "lowest empty": 0.921}, "ωB97M-V_dipole_D": 4.3, "ωB97M-V_SMD_solvation_energy_kJ_per_mol": -897.0, "CCSD_T1_diagnostic": 0.0157, "B3LYP-D4_zero_point_energy_kJ_per_mol": 131.6, "symmetry_number": 2, "searched": {"relaxations by the learned potential": 528, "constitutions ranked by DFT": 18, "forms that DFT began to relax": 14}, "B3LYP-D4_harmonic_wavenumbers_cm⁻¹": "67 104 107 113 139 157 173 173 200 209 219 224 244 400 405 412 415 424 457 469 493 508 543 3832 3833 3841 3841", "B3LYP-D4_atoms_Å": "Hf 0.000 0.000 0.000; F -1.522 0.870 -1.097; F -1.514 -0.879 1.104; O 0.014 -1.529 -1.432; O 0.026 1.526 1.452; O 1.431 -1.137 1.038; O 1.408 1.130 -1.051; H 1.630 2.029 -0.775; H 1.781 -0.775 1.863; H 0.593 -2.297 -1.342; H -0.531 1.441 2.238", "its_clusters_with_outer_waters": [{"hydrogen_bonds_given_to_the_outer_waters": 4, "hydrogen_bonds_taken_from_them": 10, "ωB97M-V_charge_on_them_e": -0.63, "B3LYP-D4_bonds_to_the_centre_Å": {"F": [2.064, 2.101], "OH": [2.061, 2.091, 2.11, 2.137]}, "ωB97M-V_chemical_potential_less_that_with_no_outer_waters_kJ_per_mol": -34.9}], "the_first_cluster's_B3LYP-D4_atoms_Å": "Hf 0.000 0.000 0.000; F -1.728 0.366 -1.068; F -1.349 -0.728 1.436; O 0.217 -1.808 -0.966; O -0.144 1.854 1.054; O 1.614 -0.557 1.239; O 1.141 1.047 -1.404; H 1.175 2.017 -1.294; H 1.892 0.130 1.874; H 0.897 -2.480 -0.756; H -0.919 1.981 1.629; O -1.769 4.308 -2.999; H -1.862 3.337 -3.170; H -2.405 4.724 -3.599; O 3.844 -1.387 -0.108; H 3.066 -1.042 0.404; H 3.832 -0.850 -0.934; O 1.600 -2.998 2.312; H 2.260 -3.050 3.019; H 1.631 -2.052 1.976; O 1.974 1.948 2.716; H 1.161 1.985 2.139; H 1.634 1.908 3.622; O 0.819 3.807 -0.490; H 1.623 4.125 -0.055; H 0.414 3.167 0.161; O 3.547 0.280 -2.310; H 2.649 0.575 -1.987; H 3.369 -0.174 -3.147; O -1.149 -3.098 2.771; H -0.172 -3.176 2.705; H -1.325 -2.255 2.301; O 2.320 -3.701 -0.313; H 2.967 -2.958 -0.376; H 2.068 -3.671 0.635; O -2.005 1.609 -3.438; H -2.015 1.184 -2.551; H -1.145 1.295 -3.807; O -2.570 1.303 2.739; H -2.338 1.260 3.679; H -2.191 0.484 2.349; O -0.213 -2.071 -3.588; H 0.425 -2.728 -3.902; H -0.056 -2.007 -2.600; O 0.493 0.579 -4.042; H 0.272 -0.380 -3.999; H 0.760 0.786 -3.111"}], "run_times": ["a search by a learned potential (OrbMol-v2, with a cheap continuum), with single points by B3LYP-D4 in C-PCM water in PySCF, 4 runs (2 to 12 atoms): 18 to 86 s each on 8 vCPUs (AMD EPYC).", "relaxation of the likeliest forms by B3LYP-D4 in C-PCM water, in PySCF, 7 runs (11 to 15 atoms): 69 to 277 s each on 8 vCPUs (AMD EPYC, Intel Xeon).", "a search by a learned potential (OrbMol-v2, with a cheap continuum), with single points and forces by B3LYP-D4 in C-PCM water in PySCF, 2 runs (17 to 18 atoms): 124 to 133 s each on 8 vCPUs (Intel Xeon).", "a search by a learned potential (OrbMol-v2, with a cheap continuum and a closed-shell stand-in for the centre), with single points and forces by B3LYP-D4 in C-PCM water in PySCF, 4 runs (11 to 18 atoms): 72 to 103 s each on 8 vCPUs (AMD EPYC, Intel Xeon).", "relaxation of the likeliest forms by B3LYP-D4 in C-PCM water, in PySCF, 2 runs (2 to 3 atoms): 16 to 17 s each on 4 vCPUs (AMD EPYC).", "vibrations by B3LYP-D4 in C-PCM water, in PySCF, 4 runs (2 to 12 atoms): 5 to 385 s each on 4 vCPUs (AMD EPYC, Intel Xeon).", "def2-TZVPD single points in PySCF, in four functionals in SMD water, and in ωB97M-V also in C-PCM and a vacuum, 10 runs (2 to 12 atoms): 9 to 264 s each on 4 vCPUs (AMD EPYC).", "a search for forms with more bound waters by a learned potential (OrbMol-v2, with a cheap continuum), with single points by B3LYP-D4 in C-PCM water in PySCF, 2 runs (17 to 18 atoms): 48 to 58 s each on 8 vCPUs (Intel Xeon).", "a search of outer waters by a learned potential (OrbMol-v2, with a cheap continuum), 6 runs (38 to 51 atoms): 374 to 1,105 s each on 32 vCPUs (AMD EPYC, Intel Xeon).", "relaxation with outer waters by B3LYP-D4 in C-PCM water, in PySCF, 9 runs (38 to 51 atoms): 313 to 1,168 s each on 16 vCPUs (AMD EPYC, Intel Xeon).", "a search of outer waters by a learned potential (OrbMol-v2, with a cheap continuum), with a closed-shell stand-in for the centre, 3 runs (47 to 51 atoms): 553 to 1,254 s each on 32 vCPUs (AMD EPYC, Intel Xeon).", "def2-TZVPD single points in PySCF, in three functionals in SMD water, 3 runs (47 to 51 atoms): 773 to 1,093 s each on 16 vCPUs (AMD EPYC).", "vibrations with outer waters by B3LYP-D4 in C-PCM water, in PySCF, 7 runs (38 to 51 atoms): 856 to 1,736 s each on 32 vCPUs (AMD EPYC, Intel Xeon).", "def2-TZVPD single points in PySCF, in three functionals in SMD water, 3 runs (38 atoms): 551 to 857 s each on 8 vCPUs (AMD EPYC, Intel Xeon)."]}